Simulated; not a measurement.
{"material": "amorphous Al₀.₉Pr₀.₁O₁.₅ on 4H-SiC", "family": "amorphous insulators on GaN and silicon carbide", "design": {"channel": "4H-SiC", "host": "Al", "guest": "Pr", "share": 0.1, "nitrogen": 0}, "what": "one periodic stack of amorphous Al₀.₉Pr₀.₁O₁.₅ and 4H-SiC(0001), with two interfaces", "formula": "Al40Pr4C120H24O78Si120", "method": "Quenched from the melt with the learned potential PET-MAD, and partly relaxed in r²SCAN (our DFT code) with the channel's inner planes held. The barriers use this stack's line-up, HSE06 edges for the channel, and dielectric-dependent PBE0 edges for the vibrating glass. The channel is two mirrored halves, whose backs are capped with hydrogen and face each other across a gap.", "check_against_measurements": {"summary": "Barriers for holes were compared with 18 photoemission values from three groups, mostly of simple oxides on GaN. A change of insulator within one group's values was 0.63 eV off, against 1.03 eV for predicting no change, but among the metal oxides alone it was hardly better than predicting no change. Barriers for electrons failed the same check (1.6 eV off, no better than no change), and oxynitrides, the interface's own dipole and the other properties are unchecked.", "properties": {"barrier for holes": {"bar": "missed, with an error in a change of 0.63 eV, where 0.5 was allowed and predicting no change gives 1.03", "least_change_taken_as_resolved": "0.65 eV"}}, "failed": {"barrier for electrons": "an error in a change of 1.63 eV, against a bar of 0.50 and 1.60 for predicting no change"}}, "known_limit": "Against 12 measured cases on GaN and SiC, ten of this method's conduction edges were within about 0.8 eV, as often high as low. MgO's was about 3 eV too low, and that of an oxide of Al and Ti 1.5 eV too high. So a change in the barrier for electrons between insulators was no better than predicting none. Where our DFT code holds a lanthanide's 4f shell in the core, it uses pslibrary's PAW files with an added f projector. That projector was set by agreement with VASP, so a repeat in VASP isn't wholly independent.", "caveats": ["The learned potential treated Pr as La. DFT has Pr with its 4f shell in the core, so the edges leave out any 4f levels.", "By our own rule, a cell is partly crystallised if its cations' strongest Bragg peak is over half a perfect crystal's. Glassy ones have 0.15 to 0.4 of it, and some lie between.", "The hybrid's gaps of these glasses can miss those of real films by about 2 eV either way. Silica's is 9.9 eV against a measured 8.9 (Afanas'ev and Stesmans, 2000), and MgO's barriers on GaN are 2.3 eV for holes and 0.1 for electrons, against a measured 1.2 and 2.8 (Supardan and colleagues, 2019)."], "against_photoemission": "This very pair wasn't compared. In the check's Al₂O₃ on 4H-SiC, the insulator's conduction edge over the channel's valence edge is 0.82 eV below one group's measured value, and the barrier for holes is 0.71 eV above one group's measured value. This design may miss by another amount.", "quench_ps": 13.8, "partly_crystallised": false, "strongest_bragg_peak_of_the_cations": 0.18, "barriers_ev": {"electrons": 0.692, "holes": 3.16}, "r2scan_gap_at_one_k_point_ev": 2.623, "largest_force_left_ev_angstrom": 0.134, "structure_from_learned_potential": {"lattice_angstrom": [[9.228, 5.328, 0.0], [-9.228, 5.328, 0.0], [0.0, 0.0, 44.882]], "sites_fractional": [["Si", 0.9958, 0.5002, 0.608], ["Si", 0.1659, 0.8308, 0.6129], ["Si", 0.9985, 0.0055, 0.6108], ["Si", 0.1642, 0.3375, 0.6101], ["Si", 0.339, 0.6724, 0.61], ["Si", 0.3314, 0.1696, 0.6114], ["Si", 0.5021, 0.5029, 0.6103], ["Si", 0.671, 0.8393, 0.61], ["Si", 0.5027, 0.0015, 0.6113], ["Si", 0.6659, 0.3348, 0.6101], ["Si", 0.834, 0.6667, 0.6112], ["Si", 0.8331, 0.1706, 0.6098], ["C", 0.168, 0.6676, 0.5968], ["C", 0.3331, 0.0008, 0.5986], ["C", 0.1657, 0.1703, 0.5967], ["C", 0.3334, 0.5024, 0.5972], ["C", 0.5032, 0.8366, 0.596], ["C", 0.4991, 0.3339, 0.5968], ["C", 0.6692, 0.6708, 0.5969], ["C", 0.8348, 0.0045, 0.596], ["C", 0.6661, 0.1685, 0.5966], ["C", 0.8307, 0.5012, 0.5952], ["C", 0.0015, 0.8373, 0.5986], ["C", 0.9993, 0.335, 0.5956], ["Si", 0.1672, 0.6672, 0.5545], ["Si", 0.3331, 0.9999, 0.5554], ["Si", 0.1664, 0.1671, 0.5545], ["Si", 0.3331, 0.5003, 0.5546], ["Si", 0.5005, 0.834, 0.5543], ["Si", 0.4998, 0.3332, 0.5546], ["Si", 0.6673, 0.6674, 0.5547], ["Si", 0.8337, 0.0007, 0.5542], ["Si", 0.6663, 0.1668, 0.5545], ["Si", 0.8323, 0.5001, 0.5539], ["Si", 0.0005, 0.8342, 0.5553], ["Si", 0.9999, 0.3332, 0.5539], ["C", 0.1667, 0.5, 0.5406], ["C", 0.3333, 0.8333, 0.5406], ["C", 0.1667, 1.0, 0.5406], ["C", 0.3333, 0.3333, 0.5406], ["C", 0.5, 0.6667, 0.5406], ["C", 0.5, 0.1667, 0.5406], ["C", 0.6667, 0.5, 0.5406], ["C", 0.8333, 0.8333, 0.5406], ["C", 0.6667, 1.0, 0.5406], ["C", 0.8333, 0.3333, 0.5406], ["C", 0.0, 0.6667, 0.5406], ["C", 0.0, 0.1667, 0.5406], ["Si", 0.1667, 0.5, 0.4984], ["Si", 0.3333, 0.8333, 0.4984], ["Si", 0.1667, 1.0, 0.4984], ["Si", 0.3333, 0.3333, 0.4984], ["Si", 0.5, 0.6667, 0.4984], ["Si", 0.5, 0.1667, 0.4984], ["Si", 0.6667, 0.5, 0.4984], ["Si", 0.8333, 0.8333, 0.4984], ["Si", 0.6667, 1.0, 0.4984], ["Si", 0.8333, 0.3333, 0.4984], ["Si", 0.0, 0.6667, 0.4984], ["Si", 0.0, 0.1667, 0.4984], ["C", 0.1667, 0.6667, 0.4843], ["C", 0.3333, 0.0, 0.4843], ["C", 0.1667, 0.1667, 0.4843], ["C", 0.3333, 0.5, 0.4843], ["C", 0.5, 0.8333, 0.4843], ["C", 0.5, 0.3333, 0.4843], ["C", 0.6667, 0.6667, 0.4843], ["C", 0.8333, 0.0, 0.4843], ["C", 0.6667, 0.1667, 0.4843], ["C", 0.8333, 0.5, 0.4843], ["C", 0.0, 0.8333, 0.4843], ["C", 0.0, 0.3333, 0.4843], ["Si", 0.1667, 0.6667, 0.4423], ["Si", 0.3333, 0.0, 0.4423], ["Si", 0.1667, 0.1667, 0.4423], ["Si", 0.3333, 0.5, 0.4423], ["Si", 0.5, 0.8333, 0.4423], ["Si", 0.5, 0.3333, 0.4423], ["Si", 0.6667, 0.6667, 0.4423], ["Si", 0.8333, 0.0, 0.4423], ["Si", 0.6667, 0.1667, 0.4423], ["Si", 0.8333, 0.5, 0.4423], ["Si", 0.0, 0.8333, 0.4423], ["Si", 0.0, 0.3333, 0.4423], ["C", 1.0, 0.5, 0.4284], ["C", 0.1667, 0.8333, 0.4284], ["C", 0.0, 0.0, 0.4284], ["C", 0.1667, 0.3333, 0.4284], ["C", 0.3333, 0.6667, 0.4284], ["C", 0.3333, 0.1667, 0.4284], ["C", 0.5, 0.5, 0.4284], ["C", 0.6667, 0.8333, 0.4284], ["C", 0.5, 1.0, 0.4284], ["C", 0.6667, 0.3333, 0.4284], ["C", 0.8333, 0.6667, 0.4284], ["C", 0.8333, 0.1667, 0.4284], ["Si", 1.0, 0.5, 0.3862], ["Si", 0.1667, 0.8333, 0.3862], ["Si", 0.0, 0.0, 0.3862], ["Si", 0.1667, 0.3333, 0.3862], ["Si", 0.3333, 0.6667, 0.3862], ["Si", 0.3333, 0.1667, 0.3862], ["Si", 0.5, 0.5, 0.3862], ["Si", 0.6667, 0.8333, 0.3862], ["Si", 0.5, 1.0, 0.3862], ["Si", 0.6667, 0.3333, 0.3862], ["Si", 0.8333, 0.6667, 0.3862], ["Si", 0.8333, 0.1667, 0.3862], ["C", 0.1667, 0.6667, 0.3721], ["C", 0.3333, 0.0, 0.3721], ["C", 0.1667, 0.1667, 0.3721], ["C", 0.3333, 0.5, 0.3721], ["C", 0.5, 0.8333, 0.3721], ["C", 0.5, 0.3333, 0.3721], ["C", 0.6667, 0.6667, 0.3721], ["C", 0.8333, 0.0, 0.3721], ["C", 0.6667, 0.1667, 0.3721], ["C", 0.8333, 0.5, 0.3721], ["C", 0.0, 0.8333, 0.3721], ["C", 0.0, 0.3333, 0.3721], ["H", 0.1667, 0.6667, 0.3483], ["H", 0.3333, 0.0, 0.3483], ["H", 0.1667, 0.1667, 0.3483], ["H", 0.3333, 0.5, 0.3483], ["H", 0.5, 0.8333, 0.3483], ["H", 0.5, 0.3333, 0.3483], ["H", 0.6667, 0.6667, 0.3483], ["H", 0.8333, 0.0, 0.3483], ["H", 0.6667, 0.1667, 0.3483], ["H", 0.8333, 0.5, 0.3483], ["H", 0.0, 0.8333, 0.3483], ["H", 0.0, 0.3333, 0.3483], ["Si", 0.0008, 0.5047, 0.9985], ["Si", 0.1674, 0.8345, 0.9983], ["Si", 0.0016, 0.0059, 0.9994], ["Si", 0.1699, 0.3379, 0.0018], ["Si", 0.3352, 0.6657, 0.9989], ["Si", 0.3328, 0.1676, 0.999], ["Si", 0.5013, 0.5017, 0.0003], ["Si", 0.67, 0.8365, 0.0012], ["Si", 0.5073, 0.0073, 0.9975], ["Si", 0.6688, 0.3357, 0.9988], ["Si", 0.8334, 0.6686, 0.0017], ["Si", 0.8337, 0.1705, 0.0007], ["C", 0.1696, 0.6687, 0.0131], ["C", 0.3362, 0.0014, 0.0121], ["C", 0.1683, 0.1696, 0.0144], ["C", 0.3364, 0.5022, 0.0144], ["C", 0.5008, 0.8365, 0.0125], ["C", 0.5009, 0.3349, 0.0131], ["C", 0.6667, 0.6673, 0.0147], ["C", 0.8348, 0.0035, 0.0145], ["C", 0.6682, 0.1702, 0.014], ["C", 0.8339, 0.5019, 0.014], ["C", 0.0014, 0.8374, 0.0134], ["C", 0.0019, 0.3379, 0.0138], ["Si", 0.1673, 0.6671, 0.0554], ["Si", 0.334, 0.9999, 0.0551], ["Si", 0.1669, 0.1669, 0.0562], ["Si", 0.3338, 0.5003, 0.0564], ["Si", 0.4996, 0.8344, 0.0554], ["Si", 0.5001, 0.3335, 0.0556], ["Si", 0.6666, 0.6664, 0.0566], ["Si", 0.8337, 0.0007, 0.0562], ["Si", 0.6665, 0.167, 0.0559], ["Si", 0.8335, 0.5, 0.056], ["Si", 0.0005, 0.8344, 0.0558], ["Si", 0.0002, 0.3345, 0.056], ["C", 0.1667, 0.5, 0.07], ["C", 0.3333, 0.8333, 0.07], ["C", 0.1667, 1.0, 0.07], ["C", 0.3333, 0.3333, 0.07], ["C", 0.5, 0.6667, 0.07], ["C", 0.5, 0.1667, 0.07], ["C", 0.6667, 0.5, 0.07], ["C", 0.8333, 0.8333, 0.07], ["C", 0.6667, 1.0, 0.07], ["C", 0.8333, 0.3333, 0.07], ["C", 0.0, 0.6667, 0.07], ["C", 0.0, 0.1667, 0.07], ["Si", 0.1667, 0.5, 0.1122], ["Si", 0.3333, 0.8333, 0.1122], ["Si", 0.1667, 1.0, 0.1122], ["Si", 0.3333, 0.3333, 0.1122], ["Si", 0.5, 0.6667, 0.1122], ["Si", 0.5, 0.1667, 0.1122], ["Si", 0.6667, 0.5, 0.1122], ["Si", 0.8333, 0.8333, 0.1122], ["Si", 0.6667, 1.0, 0.1122], ["Si", 0.8333, 0.3333, 0.1122], ["Si", 0.0, 0.6667, 0.1122], ["Si", 0.0, 0.1667, 0.1122], ["C", 0.1667, 0.6667, 0.1263], ["C", 0.3333, 0.0, 0.1263], ["C", 0.1667, 0.1667, 0.1263], ["C", 0.3333, 0.5, 0.1263], ["C", 0.5, 0.8333, 0.1263], ["C", 0.5, 0.3333, 0.1263], ["C", 0.6667, 0.6667, 0.1263], ["C", 0.8333, 0.0, 0.1263], ["C", 0.6667, 0.1667, 0.1263], ["C", 0.8333, 0.5, 0.1263], ["C", 0.0, 0.8333, 0.1263], ["C", 0.0, 0.3333, 0.1263], ["Si", 0.1667, 0.6667, 0.1683], ["Si", 0.3333, 0.0, 0.1683], ["Si", 0.1667, 0.1667, 0.1683], ["Si", 0.3333, 0.5, 0.1683], ["Si", 0.5, 0.8333, 0.1683], ["Si", 0.5, 0.3333, 0.1683], ["Si", 0.6667, 0.6667, 0.1683], ["Si", 0.8333, 0.0, 0.1683], ["Si", 0.6667, 0.1667, 0.1683], ["Si", 0.8333, 0.5, 0.1683], ["Si", 0.0, 0.8333, 0.1683], ["Si", 0.0, 0.3333, 0.1683], ["C", 1.0, 0.5, 0.1822], ["C", 0.1667, 0.8333, 0.1822], ["C", 0.0, 0.0, 0.1822], ["C", 0.1667, 0.3333, 0.1822], ["C", 0.3333, 0.6667, 0.1822], ["C", 0.3333, 0.1667, 0.1822], ["C", 0.5, 0.5, 0.1822], ["C", 0.6667, 0.8333, 0.1822], ["C", 0.5, 1.0, 0.1822], ["C", 0.6667, 0.3333, 0.1822], ["C", 0.8333, 0.6667, 0.1822], ["C", 0.8333, 0.1667, 0.1822], ["Si", 1.0, 0.5, 0.2244], ["Si", 0.1667, 0.8333, 0.2244], ["Si", 0.0, 0.0, 0.2244], ["Si", 0.1667, 0.3333, 0.2244], ["Si", 0.3333, 0.6667, 0.2244], ["Si", 0.3333, 0.1667, 0.2244], ["Si", 0.5, 0.5, 0.2244], ["Si", 0.6667, 0.8333, 0.2244], ["Si", 0.5, 1.0, 0.2244], ["Si", 0.6667, 0.3333, 0.2244], ["Si", 0.8333, 0.6667, 0.2244], ["Si", 0.8333, 0.1667, 0.2244], ["C", 0.1667, 0.6667, 0.2385], ["C", 0.3333, 0.0, 0.2385], ["C", 0.1667, 0.1667, 0.2385], ["C", 0.3333, 0.5, 0.2385], ["C", 0.5, 0.8333, 0.2385], ["C", 0.5, 0.3333, 0.2385], ["C", 0.6667, 0.6667, 0.2385], ["C", 0.8333, 0.0, 0.2385], ["C", 0.6667, 0.1667, 0.2385], ["C", 0.8333, 0.5, 0.2385], ["C", 0.0, 0.8333, 0.2385], ["C", 0.0, 0.3333, 0.2385], ["H", 0.1667, 0.6667, 0.2623], ["H", 0.3333, 0.0, 0.2623], ["H", 0.1667, 0.1667, 0.2623], ["H", 0.3333, 0.5, 0.2623], ["H", 0.5, 0.8333, 0.2623], ["H", 0.5, 0.3333, 0.2623], ["H", 0.6667, 0.6667, 0.2623], ["H", 0.8333, 0.0, 0.2623], ["H", 0.6667, 0.1667, 0.2623], ["H", 0.8333, 0.5, 0.2623], ["H", 0.0, 0.8333, 0.2623], ["H", 0.0, 0.3333, 0.2623], ["Al", 0.0002, 0.1839, 0.9506], ["O", 0.8606, 0.9067, 0.702], ["O", 0.3119, 0.1749, 0.6474], ["Al", 0.025, 0.994, 0.7223], ["Al", 0.0481, 0.7369, 0.7536], ["Al", 0.9279, 0.3053, 0.8928], ["Pr", 0.5114, 0.8229, 0.9255], ["O", 0.3493, 0.8469, 0.8188], ["O", 0.0809, 0.7803, 0.7907], ["O", 0.3944, 0.1152, 0.7214], ["Al", 0.8098, 0.2817, 0.7832], ["O", 0.4864, 0.1639, 0.9121], ["O", 0.3295, 0.5722, 0.9077], ["O", 0.8968, 0.2107, 0.8577], ["Pr", 0.6103, 0.165, 0.6893], ["O", 0.1455, 0.8195, 0.9624], ["O", 0.0181, 0.4832, 0.882], ["Al", 0.491, 0.1608, 0.7639], ["O", 0.5406, 0.6961, 0.6941], ["O", 0.3221, 0.3339, 0.9167], ["Al", 0.9525, 0.7845, 0.8178], ["Al", 0.6843, 0.8086, 0.7186], ["O", 0.262, 0.5631, 0.7838], ["Al", 0.3296, 0.2421, 0.7217], ["O", 0.8924, 0.8788, 0.7938], ["O", 0.8623, 0.3997, 0.6929], ["Al", 0.3307, 0.4828, 0.9419], ["Al", 0.3453, 0.1807, 0.9258], ["O", 0.6581, 0.3624, 0.8464], ["O", 0.6752, 0.8228, 0.9651], ["Al", 0.3438, 0.7982, 0.8585], ["O", 0.1907, 0.3333, 0.8612], ["O", 0.4497, 0.9716, 0.7544], ["Al", 0.7983, 0.4998, 0.8258], ["O", 0.669, 0.9797, 0.6934], ["Al", 0.9905, 0.6707, 0.9467], ["O", 0.2055, 0.8137, 0.8754], ["O", 0.1361, 0.5423, 0.6889], ["O", 0.1153, 0.9008, 0.7334], ["O", 0.1901, 0.0803, 0.8972], ["O", 0.9759, 0.0853, 0.7501], ["Al", 0.9399, 0.2143, 0.7322], ["Al", 0.1641, 0.1788, 0.6635], ["O", 0.7506, 0.2155, 0.9071], ["O", 0.3254, 0.1652, 0.9633], ["O", 0.3594, 0.697, 0.6471], ["O", 0.1641, 0.1342, 0.7011], ["Al", 0.2793, 0.2359, 0.7913], ["O", 0.9951, 0.0316, 0.6482], ["O", 0.4883, 0.4883, 0.8585], ["O", 0.7349, 0.9788, 0.794], ["O", 0.3299, 0.6323, 0.8473], ["O", 0.8265, 0.6659, 0.9639], ["Al", 0.5235, 0.8416, 0.6702], ["Al", 0.7093, 0.5189, 0.736], ["O", 0.1203, 0.9336, 0.8346], ["Al", 0.6279, 0.192, 0.9371], ["O", 0.0187, 0.2253, 0.9125], ["O", 0.7374, 0.6209, 0.8132], ["O", 0.7693, 0.1753, 0.7471], ["Al", 0.6275, 0.0085, 0.7669], ["Al", 0.9931, 0.3557, 0.6687], ["Pr", 0.3054, 0.5389, 0.7379], ["O", 0.685, 0.5125, 0.6956], ["O", 0.6991, 0.6776, 0.7469], ["Al", 0.2293, 0.7126, 0.67], ["O", 0.3911, 0.4044, 0.7031], ["Al", 0.9328, 0.0678, 0.7898], ["O", 0.9554, 0.2, 0.6934], ["Al", 0.2418, 0.9276, 0.8068], ["Al", 0.2206, 0.9886, 0.8683], ["O", 0.5047, 0.5172, 0.9626], ["Al", 0.0424, 0.2664, 0.8329], ["Al", 0.012, 0.52, 0.7194], ["O", 0.3421, 0.6434, 0.9627], ["O", 0.5051, 0.9056, 0.8757], ["Al", 0.554, 0.5544, 0.8214], ["O", 0.671, 0.3364, 0.6471], ["O", 0.5169, 0.996, 0.6476], ["O", 0.1111, 0.1694, 0.8104], ["O", 0.9398, 0.244, 0.799], ["O", 0.5347, 0.0244, 0.9607], ["O", 0.1774, 0.7043, 0.7361], ["O", 0.5033, 0.506, 0.6457], ["Al", 0.8036, 0.4951, 0.667], ["O", 0.6827, 0.8647, 0.6465], ["O", 0.1699, 0.3423, 0.964], ["Al", 0.1665, 0.2325, 0.8945], ["O", 0.9751, 0.4835, 0.6441], ["O", 0.0048, 0.0326, 0.9634], ["O", 0.9564, 0.6848, 0.9105], ["O", 0.1626, 0.804, 0.6488], ["O", 0.5387, 0.6935, 0.8042], ["O", 0.8448, 0.1776, 0.9642], ["Al", 0.3666, 0.6863, 0.8091], ["Al", 0.6997, 0.7958, 0.7806], ["O", 0.593, 0.3411, 0.7489], ["O", 0.437, 0.3662, 0.8106], ["O", 0.6205, 0.1557, 0.791], ["O", 0.9932, 0.5199, 0.9626], ["O", 0.2828, 0.2944, 0.7552], ["O", 0.9412, 0.6499, 0.8447], ["O", 0.3254, 0.0947, 0.7867], ["O", 0.6681, 0.3295, 0.9628], ["O", 0.8353, 0.6489, 0.647], ["O", 0.3853, 0.1276, 0.8523], ["Al", 0.6774, 0.6739, 0.9467], ["O", 0.1445, 0.328, 0.6479], ["Al", 0.4754, 0.3152, 0.847], ["Al", 0.0215, 0.6463, 0.8797], ["Al", 0.5358, 0.5319, 0.6826], ["O", 0.8558, 0.4499, 0.7951], ["O", 0.0434, 0.398, 0.7398], ["Pr", 0.637, 0.1338, 0.8587], ["Al", 0.3062, 0.9055, 0.7263], ["Al", 0.3435, 0.5113, 0.8728], ["O", 0.3666, 0.8458, 0.6941], ["Al", 0.8345, 0.0218, 0.6715], ["O", 0.6276, 0.708, 0.9132], ["O", 0.8409, 0.178, 0.6467], ["O", 0.901, 0.5847, 0.7374], ["O", 0.6125, 0.8482, 0.75]]}, "structure_after_r2scan": {"lattice_angstrom": [[9.228, 5.328, 0.0], [-9.228, 5.328, 0.0], [0.0, 0.0, 44.882]], "sites_fractional": [["Si", 0.9939, 0.4971, 0.6083], ["Si", 0.1645, 0.8279, 0.6131], ["Si", 0.9962, 0.0017, 0.6108], ["Si", 0.1628, 0.3344, 0.6102], ["Si", 0.3373, 0.6694, 0.6099], ["Si", 0.3295, 0.1667, 0.6115], ["Si", 0.5004, 0.5001, 0.6104], ["Si", 0.6688, 0.836, 0.6101], ["Si", 0.5008, 0.9988, 0.6114], ["Si", 0.6636, 0.3314, 0.6101], ["Si", 0.8322, 0.6635, 0.6115], ["Si", 0.831, 0.1674, 0.6098], ["C", 0.1662, 0.6646, 0.5969], ["C", 0.3316, 0.9985, 0.5987], ["C", 0.1639, 0.1673, 0.5968], ["C", 0.332, 0.4997, 0.5972], ["C", 0.5015, 0.8341, 0.5961], ["C", 0.4974, 0.3315, 0.5968], ["C", 0.6676, 0.6681, 0.5971], ["C", 0.8328, 0.0015, 0.5961], ["C", 0.6645, 0.1658, 0.5966], ["C", 0.8293, 0.4985, 0.5954], ["C", 0.9999, 0.8343, 0.5988], ["C", 0.998, 0.3325, 0.5957], ["Si", 0.1668, 0.6665, 0.5546], ["Si", 0.3329, 0.9995, 0.5555], ["Si", 0.166, 0.1667, 0.5546], ["Si", 0.3328, 0.4998, 0.5547], ["Si", 0.5003, 0.8335, 0.5543], ["Si", 0.4995, 0.3327, 0.5547], ["Si", 0.6671, 0.667, 0.5548], ["Si", 0.8333, 0.0002, 0.5543], ["Si", 0.666, 0.1664, 0.5545], ["Si", 0.832, 0.4996, 0.554], ["Si", 0.0002, 0.8336, 0.5554], ["Si", 0.9997, 0.3329, 0.554], ["C", 0.1667, 0.5, 0.5406], ["C", 0.3333, 0.8333, 0.5406], ["C", 0.1667, 1.0, 0.5406], ["C", 0.3333, 0.3333, 0.5406], ["C", 0.5, 0.6667, 0.5406], ["C", 0.5, 0.1667, 0.5406], ["C", 0.6667, 0.5, 0.5406], ["C", 0.8333, 0.8333, 0.5406], ["C", 0.6667, 1.0, 0.5406], ["C", 0.8333, 0.3333, 0.5406], ["C", 0.0, 0.6667, 0.5406], ["C", 0.0, 0.1667, 0.5406], ["Si", 0.1667, 0.5, 0.4984], ["Si", 0.3333, 0.8333, 0.4984], ["Si", 0.1667, 1.0, 0.4984], ["Si", 0.3333, 0.3333, 0.4984], ["Si", 0.5, 0.6667, 0.4984], ["Si", 0.5, 0.1667, 0.4984], ["Si", 0.6667, 0.5, 0.4984], ["Si", 0.8333, 0.8333, 0.4984], ["Si", 0.6667, 1.0, 0.4984], ["Si", 0.8333, 0.3333, 0.4984], ["Si", 0.0, 0.6667, 0.4984], ["Si", 0.0, 0.1667, 0.4984], ["C", 0.1667, 0.6667, 0.4843], ["C", 0.3333, 0.0, 0.4843], ["C", 0.1667, 0.1667, 0.4843], ["C", 0.3333, 0.5, 0.4843], ["C", 0.5, 0.8333, 0.4843], ["C", 0.5, 0.3333, 0.4843], ["C", 0.6667, 0.6667, 0.4843], ["C", 0.8333, 0.0, 0.4843], ["C", 0.6667, 0.1667, 0.4843], ["C", 0.8333, 0.5, 0.4843], ["C", 0.0, 0.8333, 0.4843], ["C", 0.0, 0.3333, 0.4843], ["Si", 0.1667, 0.6667, 0.4423], ["Si", 0.3333, 0.0, 0.4423], ["Si", 0.1667, 0.1667, 0.4423], ["Si", 0.3333, 0.5, 0.4423], ["Si", 0.5, 0.8333, 0.4423], ["Si", 0.5, 0.3333, 0.4423], ["Si", 0.6667, 0.6667, 0.4423], ["Si", 0.8333, 0.0, 0.4423], ["Si", 0.6667, 0.1667, 0.4423], ["Si", 0.8333, 0.5, 0.4423], ["Si", 0.0, 0.8333, 0.4423], ["Si", 0.0, 0.3333, 0.4423], ["C", 1.0, 0.5, 0.4284], ["C", 0.1667, 0.8333, 0.4284], ["C", 0.0, 0.0, 0.4284], ["C", 0.1667, 0.3333, 0.4284], ["C", 0.3333, 0.6667, 0.4284], ["C", 0.3333, 0.1667, 0.4284], ["C", 0.5, 0.5, 0.4284], ["C", 0.6667, 0.8333, 0.4284], ["C", 0.5, 1.0, 0.4284], ["C", 0.6667, 0.3333, 0.4284], ["C", 0.8333, 0.6667, 0.4284], ["C", 0.8333, 0.1667, 0.4284], ["Si", 1.0, 0.5, 0.3862], ["Si", 0.1667, 0.8333, 0.3862], ["Si", 0.0, 0.0, 0.3862], ["Si", 0.1667, 0.3333, 0.3862], ["Si", 0.3333, 0.6667, 0.3862], ["Si", 0.3333, 0.1667, 0.3862], ["Si", 0.5, 0.5, 0.3862], ["Si", 0.6667, 0.8333, 0.3862], ["Si", 0.5, 1.0, 0.3862], ["Si", 0.6667, 0.3333, 0.3862], ["Si", 0.8333, 0.6667, 0.3862], ["Si", 0.8333, 0.1667, 0.3862], ["C", 0.1667, 0.6667, 0.3721], ["C", 0.3333, 0.0, 0.3721], ["C", 0.1667, 0.1667, 0.3721], ["C", 0.3333, 0.5, 0.3721], ["C", 0.5, 0.8333, 0.3721], ["C", 0.5, 0.3333, 0.3721], ["C", 0.6667, 0.6667, 0.3721], ["C", 0.8333, 0.0, 0.3721], ["C", 0.6667, 0.1667, 0.3721], ["C", 0.8333, 0.5, 0.3721], ["C", 0.0, 0.8333, 0.3721], ["C", 0.0, 0.3333, 0.3721], ["H", 0.1667, 0.6667, 0.3483], ["H", 0.3333, 0.0, 0.3483], ["H", 0.1667, 0.1667, 0.3483], ["H", 0.3333, 0.5, 0.3483], ["H", 0.5, 0.8333, 0.3483], ["H", 0.5, 0.3333, 0.3483], ["H", 0.6667, 0.6667, 0.3483], ["H", 0.8333, 0.0, 0.3483], ["H", 0.6667, 0.1667, 0.3483], ["H", 0.8333, 0.5, 0.3483], ["H", 0.0, 0.8333, 0.3483], ["H", 0.0, 0.3333, 0.3483], ["Si", 0.0002, 0.5032, 0.9988], ["Si", 0.1664, 0.8325, 0.9985], ["Si", 0.001, 0.0034, 0.9997], ["Si", 0.1693, 0.3357, 0.002], ["Si", 0.3341, 0.6634, 0.9991], ["Si", 0.3331, 0.1655, 0.999], ["Si", 0.5009, 0.4997, 0.0006], ["Si", 0.6692, 0.8346, 0.0011], ["Si", 0.5068, 0.004, 0.998], ["Si", 0.6682, 0.3338, 0.9993], ["Si", 0.8331, 0.6669, 0.0019], ["Si", 0.8337, 0.1687, 0.001], ["C", 0.1694, 0.6672, 0.0132], ["C", 0.3358, 0.9994, 0.0121], ["C", 0.1686, 0.1679, 0.0143], ["C", 0.3357, 0.5001, 0.0145], ["C", 0.5002, 0.834, 0.0127], ["C", 0.5005, 0.3333, 0.0132], ["C", 0.6665, 0.6659, 0.0147], ["C", 0.8339, 0.0013, 0.0146], ["C", 0.6679, 0.1682, 0.0142], ["C", 0.8334, 0.5005, 0.0142], ["C", 0.0009, 0.8356, 0.0135], ["C", 0.0018, 0.3365, 0.0139], ["Si", 0.1673, 0.6668, 0.0554], ["Si", 0.3339, 0.9994, 0.0551], ["Si", 0.167, 0.1666, 0.0561], ["Si", 0.3336, 0.4998, 0.0564], ["Si", 0.4994, 0.8338, 0.0555], ["Si", 0.5, 0.3332, 0.0557], ["Si", 0.6665, 0.6661, 0.0565], ["Si", 0.8334, 0.0001, 0.0562], ["Si", 0.6665, 0.1666, 0.056], ["Si", 0.8333, 0.4997, 0.056], ["Si", 0.0003, 0.834, 0.0558], ["Si", 0.0002, 0.3343, 0.056], ["C", 0.1667, 0.5, 0.07], ["C", 0.3333, 0.8333, 0.07], ["C", 0.1667, 1.0, 0.07], ["C", 0.3333, 0.3333, 0.07], ["C", 0.5, 0.6667, 0.07], ["C", 0.5, 0.1667, 0.07], ["C", 0.6667, 0.5, 0.07], ["C", 0.8333, 0.8333, 0.07], ["C", 0.6667, 1.0, 0.07], ["C", 0.8333, 0.3333, 0.07], ["C", 0.0, 0.6667, 0.07], ["C", 0.0, 0.1667, 0.07], ["Si", 0.1667, 0.5, 0.1122], ["Si", 0.3333, 0.8333, 0.1122], ["Si", 0.1667, 1.0, 0.1122], ["Si", 0.3333, 0.3333, 0.1122], ["Si", 0.5, 0.6667, 0.1122], ["Si", 0.5, 0.1667, 0.1122], ["Si", 0.6667, 0.5, 0.1122], ["Si", 0.8333, 0.8333, 0.1122], ["Si", 0.6667, 1.0, 0.1122], ["Si", 0.8333, 0.3333, 0.1122], ["Si", 0.0, 0.6667, 0.1122], ["Si", 0.0, 0.1667, 0.1122], ["C", 0.1667, 0.6667, 0.1263], ["C", 0.3333, 0.0, 0.1263], ["C", 0.1667, 0.1667, 0.1263], ["C", 0.3333, 0.5, 0.1263], ["C", 0.5, 0.8333, 0.1263], ["C", 0.5, 0.3333, 0.1263], ["C", 0.6667, 0.6667, 0.1263], ["C", 0.8333, 0.0, 0.1263], ["C", 0.6667, 0.1667, 0.1263], ["C", 0.8333, 0.5, 0.1263], ["C", 0.0, 0.8333, 0.1263], ["C", 0.0, 0.3333, 0.1263], ["Si", 0.1667, 0.6667, 0.1683], ["Si", 0.3333, 0.0, 0.1683], ["Si", 0.1667, 0.1667, 0.1683], ["Si", 0.3333, 0.5, 0.1683], ["Si", 0.5, 0.8333, 0.1683], ["Si", 0.5, 0.3333, 0.1683], ["Si", 0.6667, 0.6667, 0.1683], ["Si", 0.8333, 0.0, 0.1683], ["Si", 0.6667, 0.1667, 0.1683], ["Si", 0.8333, 0.5, 0.1683], ["Si", 0.0, 0.8333, 0.1683], ["Si", 0.0, 0.3333, 0.1683], ["C", 1.0, 0.5, 0.1822], ["C", 0.1667, 0.8333, 0.1822], ["C", 0.0, 0.0, 0.1822], ["C", 0.1667, 0.3333, 0.1822], ["C", 0.3333, 0.6667, 0.1822], ["C", 0.3333, 0.1667, 0.1822], ["C", 0.5, 0.5, 0.1822], ["C", 0.6667, 0.8333, 0.1822], ["C", 0.5, 1.0, 0.1822], ["C", 0.6667, 0.3333, 0.1822], ["C", 0.8333, 0.6667, 0.1822], ["C", 0.8333, 0.1667, 0.1822], ["Si", 1.0, 0.5, 0.2244], ["Si", 0.1667, 0.8333, 0.2244], ["Si", 0.0, 0.0, 0.2244], ["Si", 0.1667, 0.3333, 0.2244], ["Si", 0.3333, 0.6667, 0.2244], ["Si", 0.3333, 0.1667, 0.2244], ["Si", 0.5, 0.5, 0.2244], ["Si", 0.6667, 0.8333, 0.2244], ["Si", 0.5, 1.0, 0.2244], ["Si", 0.6667, 0.3333, 0.2244], ["Si", 0.8333, 0.6667, 0.2244], ["Si", 0.8333, 0.1667, 0.2244], ["C", 0.1667, 0.6667, 0.2385], ["C", 0.3333, 0.0, 0.2385], ["C", 0.1667, 0.1667, 0.2385], ["C", 0.3333, 0.5, 0.2385], ["C", 0.5, 0.8333, 0.2385], ["C", 0.5, 0.3333, 0.2385], ["C", 0.6667, 0.6667, 0.2385], ["C", 0.8333, 0.0, 0.2385], ["C", 0.6667, 0.1667, 0.2385], ["C", 0.8333, 0.5, 0.2385], ["C", 0.0, 0.8333, 0.2385], ["C", 0.0, 0.3333, 0.2385], ["H", 0.1667, 0.6667, 0.2623], ["H", 0.3333, 0.0, 0.2623], ["H", 0.1667, 0.1667, 0.2623], ["H", 0.3333, 0.5, 0.2623], ["H", 0.5, 0.8333, 0.2623], ["H", 0.5, 0.3333, 0.2623], ["H", 0.6667, 0.6667, 0.2623], ["H", 0.8333, 0.0, 0.2623], ["H", 0.6667, 0.1667, 0.2623], ["H", 0.8333, 0.5, 0.2623], ["H", 0.0, 0.8333, 0.2623], ["H", 0.0, 0.3333, 0.2623], ["Al", 0.9993, 0.1792, 0.9509], ["O", 0.8549, 0.8979, 0.702], ["O", 0.3086, 0.1701, 0.6475], ["Al", 0.0211, 0.9836, 0.7217], ["Al", 0.0469, 0.7275, 0.7534], ["Al", 0.9313, 0.2978, 0.8929], ["Pr", 0.5051, 0.8125, 0.9263], ["O", 0.344, 0.8328, 0.8187], ["O", 0.0783, 0.7711, 0.7905], ["O", 0.3922, 0.1073, 0.7195], ["Al", 0.8057, 0.268, 0.784], ["O", 0.4938, 0.159, 0.9126], ["O", 0.3282, 0.5643, 0.908], ["O", 0.8917, 0.202, 0.8582], ["Pr", 0.607, 0.1592, 0.6886], ["O", 0.1438, 0.8167, 0.9627], ["O", 0.0201, 0.4758, 0.8827], ["Al", 0.4902, 0.1528, 0.7646], ["O", 0.5352, 0.6877, 0.6944], ["O", 0.3227, 0.3261, 0.9168], ["Al", 0.9505, 0.7732, 0.8181], ["Al", 0.6792, 0.7987, 0.7189], ["O", 0.2654, 0.546, 0.784], ["Al", 0.3259, 0.2325, 0.7212], ["O", 0.8875, 0.8676, 0.795], ["O", 0.8566, 0.3895, 0.6929], ["Al", 0.3304, 0.4765, 0.9422], ["Al", 0.3501, 0.175, 0.9258], ["O", 0.6539, 0.3519, 0.8471], ["O", 0.6723, 0.8194, 0.9649], ["Al", 0.3413, 0.7862, 0.8584], ["O", 0.1858, 0.3215, 0.8619], ["O", 0.4468, 0.9653, 0.7536], ["Al", 0.7958, 0.4879, 0.8264], ["O", 0.6646, 0.9738, 0.6936], ["Al", 0.9894, 0.6681, 0.9469], ["O", 0.2043, 0.803, 0.8758], ["O", 0.1322, 0.5339, 0.689], ["O", 0.1126, 0.8914, 0.733], ["O", 0.1926, 0.0703, 0.8979], ["O", 0.973, 0.0741, 0.7499], ["Al", 0.9366, 0.2035, 0.7321], ["Al", 0.1602, 0.1724, 0.6635], ["O", 0.7567, 0.2116, 0.9091], ["O", 0.3287, 0.1621, 0.9633], ["O", 0.3565, 0.6916, 0.6471], ["O", 0.1595, 0.1257, 0.7009], ["Al", 0.2753, 0.2262, 0.7909], ["O", 0.9914, 0.026, 0.6482], ["O", 0.4834, 0.4758, 0.8584], ["O", 0.733, 0.9692, 0.7927], ["O", 0.3276, 0.6208, 0.8475], ["O", 0.8262, 0.6643, 0.9641], ["Al", 0.5192, 0.8363, 0.6702], ["Al", 0.7064, 0.5096, 0.7361], ["O", 0.1192, 0.9225, 0.8349], ["Al", 0.6334, 0.1873, 0.9389], ["O", 0.0187, 0.2151, 0.9126], ["O", 0.7347, 0.6074, 0.8137], ["O", 0.7675, 0.1657, 0.7473], ["Al", 0.6229, 0.9978, 0.7664], ["Al", 0.9876, 0.3462, 0.6683], ["Pr", 0.2984, 0.5278, 0.7366], ["O", 0.6809, 0.504, 0.6958], ["O", 0.6974, 0.6695, 0.747], ["Al", 0.2245, 0.7044, 0.6697], ["O", 0.3872, 0.3969, 0.7032], ["Al", 0.9303, 0.0566, 0.7897], ["O", 0.9521, 0.1915, 0.6933], ["Al", 0.2394, 0.9167, 0.8067], ["Al", 0.2185, 0.9768, 0.8686], ["O", 0.504, 0.5145, 0.9627], ["Al", 0.0374, 0.2538, 0.8332], ["Al", 0.0068, 0.5087, 0.7193], ["O", 0.3408, 0.6398, 0.9628], ["O", 0.4992, 0.893, 0.8767], ["Al", 0.5521, 0.5437, 0.8214], ["O", 0.6668, 0.3305, 0.6472], ["O", 0.5141, 0.9919, 0.6478], ["O", 0.1089, 0.1585, 0.8107], ["O", 0.9367, 0.2312, 0.7995], ["O", 0.5355, 0.0177, 0.961], ["O", 0.1765, 0.6951, 0.7362], ["O", 0.5006, 0.5015, 0.6458], ["Al", 0.8008, 0.4885, 0.6668], ["O", 0.6789, 0.8599, 0.6467], ["O", 0.1692, 0.3386, 0.964], ["Al", 0.1662, 0.2209, 0.895], ["O", 0.9709, 0.4774, 0.6444], ["O", 0.0031, 0.0284, 0.9638], ["O", 0.9557, 0.6789, 0.9105], ["O", 0.1609, 0.7995, 0.6489], ["O", 0.5394, 0.6858, 0.8052], ["O", 0.8453, 0.1756, 0.9645], ["Al", 0.3642, 0.6732, 0.809], ["Al", 0.6961, 0.7871, 0.7807], ["O", 0.5902, 0.3318, 0.749], ["O", 0.4339, 0.3548, 0.8104], ["O", 0.6165, 0.1433, 0.7909], ["O", 0.9926, 0.5184, 0.963], ["O", 0.2797, 0.2843, 0.7548], ["O", 0.9392, 0.6389, 0.8452], ["O", 0.3223, 0.0848, 0.7867], ["O", 0.6668, 0.326, 0.9633], ["O", 0.8321, 0.6429, 0.6472], ["O", 0.3845, 0.1174, 0.8533], ["Al", 0.6771, 0.6712, 0.9468], ["O", 0.1412, 0.3224, 0.648], ["Al", 0.4715, 0.3042, 0.8467], ["Al", 0.0203, 0.637, 0.88], ["Al", 0.532, 0.5244, 0.6826], ["O", 0.8528, 0.4358, 0.7961], ["O", 0.0409, 0.3876, 0.7394], ["Pr", 0.6303, 0.1305, 0.8643], ["Al", 0.3044, 0.899, 0.7255], ["Al", 0.3415, 0.5009, 0.8732], ["O", 0.3629, 0.8358, 0.6939], ["Al", 0.8297, 0.0149, 0.6714], ["O", 0.629, 0.7031, 0.913], ["O", 0.8376, 0.1731, 0.6468], ["O", 0.8983, 0.5745, 0.7376], ["O", 0.6021, 0.8334, 0.75]]}, "definitions": "The barrier for holes is the channel's valence edge less the insulator's, and that for electrons is the insulator's conduction edge less the channel's. By our own rule, the glass's valence edge passes over one filled level for every 20 anions, which in oxides usually puts it 0.2 to 0.7 eV under the highest, and with nitrogen can put it further. Its conduction edge passes over up to as many empty levels that are spread over fewer than ten atoms.", "run_times": ["r²SCAN and HSE06 on the channel's crystal in our DFT code (8 atoms): 8 s on 16 vCPUs (Intel Xeon).", "melt, quench and vibrations of the glass with PET-MAD, 6 runs (120 atoms): 2,309 to 3,077 s each on 4 vCPUs (AMD EPYC).", "r²SCAN relaxation of the glass in our DFT code, 6 runs (120 atoms): 86 to 641 s each on 16 vCPUs (AMD EPYC, Intel Xeon).", "levels of the glass in our DFT code, once with HSE06 and twice with dielectric-dependent PBE0, 6 runs (120 atoms): 146 to 392 s each on 16 vCPUs (AMD EPYC, Intel Xeon).", "melt and quench of the insulator on the channel with PET-MAD, 10 runs (290 atoms): 682 to 1,990 s each on 16 vCPUs (AMD EPYC, Intel Xeon).", "r²SCAN relaxation of the stack in our DFT code, 10 runs (386 atoms): 260 to 548 s each on 16 vCPUs (Intel Xeon)."]}